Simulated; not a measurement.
{"formula": "CeMnI6", "space_group": "P-31m", "property": "effective masses", "method": {"name": "r²SCAN+U+rVV10 without spin–orbit coupling or phonons, as the bare bands' conductivity masses, averaged over each edge's carriers at 300 K", "program": "The DFT code and BoltzTraP2 26.3.1", "known_error": "We have no test on magnets or on bands as narrow as its electrons', whose masses depend strongly on the functional and the U, and whose real carriers often hop as small polarons."}, "notes": ["A carrier's mass is the harmonic mean over directions.", "The distance to the next band is the least at one k-point, among the states within 0.1 eV of the edge.", "A density-of-states mass is that of one band with both spins which would hold as many carriers.", "Spin–orbit coupling on its heavy atoms can change the masses markedly.", "The moments are held in their order, which a real crystal may have lost at 300 K. Another order, even of nearly the same energy, can halve or double a heavy mass.", "Values are capped at 50 mₑ. A heavier mass is only rough, and the interpolation's noise can make it far too light.", "These masses can depend strongly on the U, and with the same U two codes differed by a quarter in one of our tests. Real carriers in such a crystal may hop as small polarons, which are left out.", "Coordinates of k are in the reciprocal axes of the conventional cell.", "The remaining notes are on the crystal's structure and ground state.", "r²SCAN leaves the 4f electron of trivalent Ce at the Fermi level, which can make an insulator a metal. A partly filled 4f shell has several states in r²SCAN, and a calculation can end in one that is up to 0.1 eV per atom above the lowest.", "In our tests on five chlorides and bromides, the gap in r²SCAN with a U was up to 1.5 eV too narrow.", "With spin–orbit coupling a gap in r²SCAN+U+rVV10 is usually too narrow, so it needn't be nearer the real one than the gap without.", "r²SCAN+U+rVV10 can choose the wrong magnetic order, or give one to a crystal that really has none."], "caution": "Some of these results are doubtful; see the notes after them.", "values": {"electron_mass_mₑ": "over 50", "electron_masses_by_direction_mₑ": {"in the ab plane": "over 50", "along c": "over 50"}, "electron_density_of_states_mass_mₑ": 22, "effective_density_of_conduction_states_at_300_K_per_cm3": 2.7e+21, "conduction_bottom_at": "near k = (0.33, 0.33, 0.04)", "distance_to_the_next_conduction_band_of_its_spin_eV": 0.08, "distance_to_the_conduction_bottom_of_the_other_spin_eV": 0.06, "hole_mass_mₑ": 1.6, "hole_masses_by_direction_mₑ": {"in the ab plane": 1.4, "along c": 1.9}, "hole_density_of_states_mass_mₑ": 1.9, "effective_density_of_valence_states_at_300_K_per_cm3": 6.4e+19, "valence_top_at": "near k = (0.66, −0.33, 0.01)", "distance_to_the_next_valence_band_of_its_spin_eV": 0.03, "distance_to_the_valence_top_of_the_other_spin_eV": 0.02}, "structure": {"cell": {"a": 7.246, "c": 7.181}, "sites": [["Ce", "1a", 0, 0, 0], ["Mn", "1b", 0, 0, 0.5], ["I", "6k", 0.3262, 0, 0.2616]], "relaxed_in": "r²SCAN+U+rVV10 (U = 1.7 eV on Mn)", "starting_structure": "a calculated one from the Alexandria database"}, "ground_state": {"method": "r²SCAN+U+rVV10", "program": "dft", "energy_above_hull_meV_per_atom": 61, "magnetic_order": "ferromagnetic", "kind_of_order_is_decided_in_this_method": false}, "notes_on_the_results": {"notes": ["Electrons, whose edge lies at a point near k = (0.33, 0.33, 0.04): 540 mₑ in the ab plane and 550 along c, with a harmonic mean of 540. Their density-of-states mass, that of one band with both spins which would hold as many carriers as all their valleys do, is 22.3 mₑ. At the edge's own wavevector, the next band of its spin lies 0.14 eV higher. Among the states within 0.1 eV of the edge, that vertical distance falls to about 0.08 eV. The other spin's edge lies about 0.06 eV higher.", "HSE06 puts the conduction bottom at M, so the electrons' masses may differ from these.", "HSE06 puts the valence top at K, so the holes' masses may differ from these.", "The gap of these bands, 0.71 eV, is well under HSE06's, 1.50, so their edges may be other states than the real ones, or have other shapes.", "The conduction band may be cerium's 4f, which r²SCAN misplaces.", "The remaining notes are on the crystal's structure and ground state.", "The crystal's relaxation began in space group C2/m with 8 atoms in the primitive cell, and ended within 0.03 Å of the higher symmetry of space group P-31m.", "Another structure of this formula, one built by analogy with a form of BaUI₆, in space group C2/c, lies 17 meV per atom below the crystal.", "The magnetic order is undecided, since the lowest states are too close to rank with confidence. The spins lie 7.2 Å or more apart and hardly couple, so they would be paramagnetic at all but the lowest temperatures.", "Its Ce comes out tetravalent, with no moment, which is doubtful in a compound without N, O, F or Cl: in our tests Ce was trivalent in all 30 such compounds that had a gap and a measured structure, though most of their formulas ask for that. So the real crystal, if it exists, may have moments on Ce, and then a narrower gap or none, whatever the method's usual error."]}, "run_times": {"this_property": ["r²SCAN+U+rVV10 single point with band energies, 6 runs (8 atoms, 160 k-points, spin-polarised): from 48 s (bands at 1 k-point) to 2.0 min (bands at 285 k-points) on 16 vCPUs, summing to 8.2 min.", "BoltzTraP2, band interpolation and Boltzmann transport (8 atoms, 22 bands, 575 irreducible k-points): 10 s on 4 vCPUs (AMD EPYC).", "Together these used 2.2 vCPU-hours."]}}